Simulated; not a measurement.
{"formula": "FrRbSO4", "space_group": "P3m1", "property": "refractive index and optical absorption", "method": {"name": "r²SCAN by independent particles, moved to HSE06's gap, without excitons, local fields, phonons or spin–orbit coupling", "program": "dft", "known_error": "In our tests on 54 crystals with direct gaps over 1.2 eV, it missed the refractive index measured below the gap by 3% on average, while Abbe numbers were about a quarter too high, and absorption near the edge was often only half the measured."}, "notes": ["The onsets share the error of HSE06's gap. In our tests on 19 crystals other than halides to which it gave over 6 eV, HSE06 missed the measured gap, mostly an edge of absorption, by 0.65 eV on average, and was usually too narrow.", "The remaining notes are on the crystal's structure and ground state.", "Nearly all the compounds of Fr from which the hull is built are copies of like elements' compounds, so a missing competing phase is likelier than usual.", "The gap in r²SCAN is typically 20 to 30% too narrow, by our tests."], "values": {"refractive_index_at_long_wavelengths": 1.59, "electronic_permittivity": 2.52, "refractive_index_at_589_nm": 1.6, "birefringence_at_long_wavelengths": 0.004, "birefringence_at_589_nm": 0.004, "abbe_number": 75, "onset_of_direct_absorption_at_1_per_μm_eV": 7.97, "onset_above_band_gap_eV": 1.61, "onset_of_direct_absorption_at_10_per_μm_eV": 8.25, "direct_absorption_at_589_nm_per_μm": 0, "efficiency_of_an_ideal_solar_cell_0.5_μm_thick_by_direct_absorption_percent": 0.0}, "structure": {"cell": {"a": 6.307, "c": 8.173}, "sites": [["Fr", "1a", 0, 0, 0], ["Fr", "1b", "1/3", "2/3", 0.314], ["Rb", "1a", 0, 0, 0.4992], ["Rb", "1c", "2/3", "1/3", 0.7035], ["S", "1b", "1/3", "2/3", 0.7659], ["S", "1c", "2/3", "1/3", 0.2315], ["O", "1b", "1/3", "2/3", 0.9455], ["O", "1c", "2/3", "1/3", 0.0512], ["O", "3d", 0.2052, 0.7948, 0.7024], ["O", "3d", 0.7945, 0.2055, 0.295]], "relaxed_in": "r²SCAN", "starting_structure": "a guess, made by putting other elements into another crystal's structure, with its cell estimated from like compounds, by learned potentials and a fit to DFT's volumes"}, "ground_state": {"method": "r²SCAN", "program": "dft", "energy_above_hull_meV_per_atom": 23, "magnetic_order": "none"}, "notes_on_the_results": {"notes": ["Every transition is moved up by 1.00 eV, which makes the least direct gap 6.43 eV, as in HSE06. The band gap in HSE06 is 6.37 eV, and without phonons nothing is absorbed between the two.", "The transition across r²SCAN's least direct gap, at Γ, is forbidden or nearly so: its Kane energy 2|p|²/m is under 0.01 eV. The first transition at that point whose mean Kane energy is 1 eV or more lies 1.61 eV higher.", "Direct absorption that is under 1 per μm, but can still matter in a thick piece, begins at the least direct gap of 6.43 eV.", "Some polarisation reaches 1 per μm at 7.92 eV, and at 8.17 eV all of them do, a spread of 0.24 eV. By axis, it is first reached at 7.92 eV across c and 8.17 eV along c.", "Up to 13 eV, the mean ε₂, smoothed by 0.1 eV, has a peak of 2.8 at 11.2 eV."]}, "run_times": {"this_property": ["HSE06 single point with band energies (14 atoms, 18 k-points, bands at 2 k-points): 30 s on 16 vCPUs (Intel Xeon).", "r²SCAN single point with independent-particle optics, 2 runs (14 atoms, 72 k-points): 40 s (1 k-point for the optics, 33 empty bands) and 9.1 min (55 empty bands, k·p interpolation between the k-points) on 4 vCPUs (Intel Xeon).", "Together these used 47 vCPU-minutes."]}}